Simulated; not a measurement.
{"formula": "BaPt2P3", "space_group": "P2_1/c", "property": "elastic stiffness", "method": {"name": "r²SCAN, from the stresses under strains of about 1% with the atoms relaxed, at 0 K", "program": "dft", "known_error": "In our tests of r²SCAN on semiconductors and insulators without moments, the bulk modulus was typically 6% from the measured one (167 crystals), and the shear modulus 4%, mostly too high (57)."}, "notes": ["The constants are the independent ones, in Voigt's notation, with x along a and y in the plane of a and b.", "The first three moduli are a polycrystal's, as Hill's means of Reuss's and Voigt's bounds, and they give the sound speeds and the Debye temperature. The hydrostatic bulk modulus is a single crystal's, in the limit of zero pressure. The minimum conductivity is Cahill's estimate of what vibrations alone would carry in the same solid fully disordered, at high temperature, and isn't the crystal's.", "An elastically stable crystal can still have unstable vibrations.", "The values leave out spin–orbit coupling."], "caution": "Some of these results are doubtful; see the notes after them.", "structure": {"cell": {"a": 8.365, "b": 5.802, "c": 11.7, "beta": 106.78}, "sites": [["Ba", "4e", 0.2403, 0.0861, 0.3521], ["Pt", "2a", 0, 0, 0], ["Pt", "2b", 0.5, 0, 0], ["Pt", "4e", 0.3384, 0.5161, 0.1613], ["P", "4e", 0.0693, 0.1207, 0.5699], ["P", "4e", 0.2757, 0.6158, 0.5829], ["P", "4e", 0.4551, 0.1522, 0.1746]], "relaxed_in": "r²SCAN", "starting_structure": "a calculated one from the Materials Project"}, "values": {"bulk_modulus_GPa": 95.8, "shear_modulus_GPa": 35.6, "young_modulus_GPa": 94.9, "poisson_ratio": 0.33, "elastically_stable": true, "elastic_constants_GPa": {"C11": 163, "C12": 66.3, "C13": 101, "C22": 225, "C23": 45.5, "C33": 107, "C44": 35.6, "C55": 74.3, "C66": 44.0, "C15": 35.8, "C25": 17.9, "C35": 10.5, "C46": 31.0}, "density_g_per_cm3": 7.58, "hydrostatic_bulk_modulus_GPa": 89.1, "bulk_modulus_bounds_GPa": [89.1, 102], "shear_modulus_bounds_GPa": [21.5, 49.6], "universal_anisotropy_index": 6.7, "bulk_over_shear_modulus": 2.69, "young_moduli_along_x_y_z_GPa": [56.8, 198, 42.2], "linear_compressibilities_along_x_y_z_per_TPa": [0.62, 2.86, 7.73], "longitudinal_sound_speed_km_per_s": 4.35, "transverse_sound_speed_km_per_s": 2.17, "mean_sound_speed_km_per_s": 2.43, "debye_temperature_K": 256, "minimum_lattice_thermal_conductivity_W_per_m_K": 0.6}, "ground_state": {"method": "r²SCAN", "program": "dft", "energy_above_hull_meV_per_atom": 0, "magnetic_order": "none"}, "notes_on_the_results": {"notes": ["The crystal is so anisotropic that its polycrystal's shear modulus, and what follows from that, is only a rough guide.", "The remaining notes are on the crystal's structure and ground state.", "In r²SCAN, a gap as narrow as this crystal's is often half the real one, or less."]}, "run_times": {"this_property": ["r²SCAN relaxation in a fixed cell for the elastic constants, 9 runs (24 atoms, 350 k-points): from 3.8 min (3 steps) to 7.9 min (6 steps) on 16 vCPUs (AMD EPYC), summing to 53 min.", "r²SCAN single point for the elastic constants (24 atoms, 350 k-points): 57 s on 16 vCPUs (AMD EPYC).", "Together these used 14 vCPU-hours."]}}